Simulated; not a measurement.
{"formula": "Sc3Ni4Sn4", "space_group": "Immm", "property": "plasma frequency and Fermi velocity", "method": {"name": "r²SCAN", "program": "The DFT code and BoltzTraP2 26.3.1", "known_error": "In our tests on 28 metals, its plasma frequencies missed the measured ones by 13% in the median and were mostly too high, most of all in the magnets Fe and FeSn, at 1.7 and 2.6 times the measured."}, "notes": ["BoltzTraP2 interpolated the bands from 1371 irreducible k-points. The sums over the Fermi surface are at 300 K, without spin–orbit coupling. The plasma frequency is Drude's, unscreened. All electrons are taken to have one mean free path λ, which isn't calculated. Correlations that make electrons heavier are left out.", "The remaining notes are on the crystal's structure and ground state.", "r²SCAN puts grey tin, the reference for Sn, about 0.1 eV per atom too far below white tin, the metal (against the real difference in Mehl et al., arXiv:2010.07168). So a metal's formation energy can be about 0.1 eV too high for each Sn atom, as our fit to measured intermetallics also finds, with a wide scatter. That changes its energy above the hull only where elemental Sn is a competing phase."], "caution": "The crystal's structure or ground state is in some doubt; see the notes after the results.", "structure": {"cell": {"a": 4.43, "b": 3.379, "c": 26.451}, "sites": [["Sc", "2a", 0, 0, 0], ["Sc", "4j", 0.5, 0, 0.1484], ["Ni", "4i", 0, 0, 0.2629], ["Ni", "4j", 0.5, 0, 0.4049], ["Sn", "4i", 0, 0, 0.4459], ["Sn", "4j", 0.5, 0, 0.3099]], "relaxed_in": "r²SCAN", "starting_structure": "a guess, made by putting other elements into a known structure and scaling its cell"}, "values": {"plasma_frequency_eV": 3.24, "rms_fermi_velocity_1e5_m_per_s": 3.55, "resistivity_times_mean_free_path_1e-16_ohm_m2": 18.3, "lowest_plasma_frequency_eV": 1.71, "highest_plasma_frequency_eV": 4.49, "resistivity_times_mean_free_path_along_best_axis_1e-16_ohm_m2": 10.6, "resistivity_times_mean_free_path_along_worst_axis_1e-16_ohm_m2": 57.0}, "ground_state": {"method": "r²SCAN", "program": "dft", "energy_above_hull_meV_per_atom": 152, "magnetic_order": "none"}, "notes_on_the_results": {"notes": ["The plasma frequency is 4.49 eV along b, 2.91 along a and 1.71 along c, with a root mean square of 3.24. On their own k-mesh, these sums have 0.57 states per eV and atom at the Fermi level.", "The resistivity times λ is 10.6 × 10⁻¹⁶ Ω m² along b, 19.3 along a and 57.0 along c, with a harmonic mean of 18.3.", "The remaining notes are on the crystal's structure and ground state.", "The crystal's relaxation moved far from the starting structure.", "Another structure of this formula, one built by analogy with a form of Sc₃Ni₄Ge₄, in space group Immm too but with its atoms arranged differently, lies 79 meV per atom below the crystal."]}, "run_times": {"this_property": ["r²SCAN single point with band energies, 8 runs (11 atoms, 288 k-points): from 11 s (bands at 89 k-points) to 37 s (bands at 686 k-points) on 16 vCPUs (AMD EPYC), summing to 3.3 min.", "BoltzTraP2, band interpolation and Boltzmann transport, 4 runs (11 atoms): from 2 s (8 bands, 89 irreducible k-points) to 10 s (9 bands, 1,371 irreducible k-points) on 4 vCPUs (AMD EPYC), summing to 18 s.", "Together these used 55 vCPU-minutes."]}}